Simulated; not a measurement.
{"formula": "K3Bi3USe8", "space_group": "R-3m", "property": "band gap", "method": {"name": "HSE06, without phonons or spin–orbit coupling", "program": "dft", "known_error": "We have no test on such magnets, and in our tests on four magnetic dioxides of actinides HSE06 missed the measured gap by 0.3 eV on average."}, "notes": ["Whether the gap is direct is judged in the zone of the magnetic cell, which is twice as large as the crystal's primitive cell and folds its bands.", "Spin–orbit coupling, which is left out, may narrow this gap.", "In our tests on 266 insulators with bismuth, it took 0.45 eV off the gap in the median, and up to 1.7.", "HSE06 with spin–orbit coupling isn't set up here for magnets.", "The remaining notes are on the crystal's structure and ground state.", "A partly filled 5f shell has several states in r²SCAN, and a calculation can end in one that is up to 0.1 eV per atom above the lowest, with another gap and another ranking of the magnetic orders.", "The ground state's moments on uranium are the spins alone, without the orbital moments that spin–orbit coupling brings. The real moments on uranium, and their order, may be quite different, or they may vanish.", "r²SCAN puts the filled 5f levels of uranium too high and the empty ones too low, so the real gap may be much wider than r²SCAN's.", "The ground state's band edges weren't searched for again with spin–orbit coupling, so its gap with that may be too wide. The ground state's two gaps alone don't show whether spin–orbit coupling has inverted the bands.", "r²SCAN+rVV10 can choose the wrong magnetic order, or give one to a crystal that really has none."], "caution": "The crystal's structure or ground state is in some doubt; see the notes after the results.", "structure": {"cell": {"a": 8.442, "c": 23.144}, "sites": [["K", "9d", 0.5, 0, 0.5], ["Bi", "9e", 0.5, 0, 0], ["U", "3a", 0, 0, 0], ["Se", "6c", 0, 0, 0.2615], ["Se", "18h", 0.1621, 0.8379, 0.0692]], "relaxed_in": "r²SCAN+rVV10", "starting_structure": "a calculated one from the Alexandria database"}, "values": {"band_gap_eV": 1.98, "gap_type": "indirect", "least_direct_gap_eV": 2.22, "band_gap_with_spin_orbit_eV": null}, "ground_state": {"method": "r²SCAN+rVV10", "program": "dft", "energy_above_hull_meV_per_atom": 5, "band_gap_eV": 1.01, "band_gap_with_spin_orbit_eV": 0.51, "magnetic_order": "antiferromagnetic"}, "notes_on_the_results": {"notes": ["HSE06 was started in more than one way, since it can stay in whichever state of an open shell it begins with.", "The run that is given began from a filling of the orbitals that a search in PBEsol+U had found, with a U on the d or f orbitals in its semilocal first stage alone.", "It ends 0.4 meV per atom below the state that HSE06 reaches from r²SCAN+rVV10's moments alone, on the same structure.", "Another state of the electrons lies only 0.4 meV per atom above this one in HSE06, and has a gap of about 2.1 eV, so the result hangs on a very small difference in energy.", "The remaining notes are on the crystal's structure and ground state.", "In its magnetic order, a distortion strains the crystal by up to 0.3%, which is averaged out in the structure that is given."]}, "run_times": {"this_property": ["HSE06 single point with band energies, 2 runs (30 atoms, 8 k-points, bands at 6 k-points, spin-polarised): 39 to 48 min each on 32 vCPUs (Intel Xeon).", "PBEsol+U single point, 2 runs (30 atoms, 4 k-points, spin-polarised): 60 s to 2.4 min each on 4 vCPUs (Intel Xeon).", "PBEsol+U search for the lowest filling of the orbitals (30 atoms, 4 k-points, spin-polarised, light settings): 6.5 min on 16 vCPUs (Intel Xeon).", "Together these used 49 vCPU-hours."]}}